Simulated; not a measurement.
{"molecule": "IrCl2Br2", "what": "How dibromodichloroiridium ionises, takes up an electron and breaks into ions, in the gas", "formula": "Br2Cl2Ir", "about": "Each species is calculated as one molecule in vacuum, in its lowest form found. Molecules are chosen to fill series, and some have never been made.", "series": ["The ions of MCl2Br2, in the gas", "The ions of IrCl2X2, in the gas", "The ions of IrClₙBr2, in the gas", "The ions of IrCl₄₋ₙBrₙ, in the gas", "The ions of IrCl2Brₙ, in the gas", "Ions by the loss of Cl from MCl2Br2, in the gas", "Ions by the loss of Cl from IrCl2X2, in the gas", "Ions by the loss of Cl from IrCl₄₋ₙBrₙ, in the gas", "Ions by the loss of Cl from IrCl2Brₙ, in the gas", "Ions by the loss of Br from MCl2Br2, in the gas", "Ions by the loss of X from IrCl2X2, in the gas", "Ions by the loss of Br from IrClₙBr2, in the gas", "Ions by the loss of Br from IrCl₄₋ₙBrₙ, in the gas"], "method": {"program": "PySCF 2.15.1, with density fitting. Our own code converges most of its orbitals, by direct minimisation, moves the atoms, and does some of its sums in a faster order.", "structures": "Relaxed in ωB97X-D3(BJ) and def2-TZVP (def2-SVP on C and H past 12 atoms), with core potentials beyond Kr, and with diffuse s and p functions for an anion. Differences of its forces gave the harmonic vibrations. Hirshfeld's charges and spins rest on spherical, spin-restricted Hartree–Fock atoms in their ground configurations, with fractional fillings.", "search": "A neutral's shapes, conformers and spins were searched with the learned potential OrbMol-v2, and then with DFT. Each ion was relaxed in its likely spins, first in def2-SVP, from the neutral's structure, from forms that the potential proposed and, with up to 8 atoms, from stretched and bent ones. It's the lowest form that any start reached, even if its bonds changed. Other isomers weren't searched for, and may lie lower.", "energies": "Differences of single points on those structures, with all electrons and scalar relativity (X2C), in x2c-TZVPPall with diffuse s, p and d functions (on H, x2c-TZVPall with a diffuse s). Each electronic state is the lowest found in ωB97X-D3(BJ), and the other methods start from it. Open shells are unrestricted, and so is a singlet where that was found to lower it. The main method is ωB97M-V, whose VV10 term is added after convergence, and B2GP-PLYP is a double hybrid. Each species has the spin that is lowest in ωB97M-V, unless all three other functionals put another lower. PBE0, and r²SCAN more so, tend to spread a hole or an extra electron too widely, which makes such ions too stable. An anion counts only if it holds its electron, in ωB97M-V and at its own structure, since the energy of one that doesn't depends on the basis.", "CCSD(T)": "On BHandHLYP's determinant of the same state, in x2c-QZVPPall with diffuse s to f functions (on H, x2c-TZVPPall with diffuse s and p). The empty orbitals are cut to the natural ones with fillings over about 10⁻⁴, and MP2 adds the rest. The valence is correlated, with the outer core of groups 1 to 12 and the filled d shell of groups 13 and 14. It isn't extrapolated to a complete basis.", "shared_terms": "Every method's value includes the same spin–orbit shift, from two-component X2C with Boettger's screening, in a split-valence basis, with 30% exact and 70% non-collinear Slater exchange, whose spin part is scaled where a transition metal's spin would otherwise change. In tests that scaling itself lowered a state by up to 0.14 eV (2% of an ionisation energy), and which states had it isn't recorded. The shift can also miss much of a degenerate level's lowering, which matters most in small radicals of heavy metals. Adiabatic values and thresholds are for 0 K, with the same unscaled zero-point energies. Vertical ones have none. An affinity is positive where the anion lies below the neutral."}, "checks_against_measurements": ["On 24 measured vertical ionisation energies of transition metals' compounds (d⁰ and d¹⁰ halides and oxides, metallocenes and two carbonyls), ωB97M-V is off by a mean of 0.22 eV (2.3%), which passes the limit of 5% that was set beforehand, as do its trends. It had no case like this one, so this counts as unchecked.", "On 23 measured adiabatic ionisation energies of transition metals' compounds (small oxides, carbonyls, Cp compounds and three monofluorides), ωB97M-V is off by a mean of 0.22 eV (2.9%), which passes the limit of 5% that was set beforehand, as do its trends. It had no case like this one, so this counts as unchecked.", "On 36 measured adiabatic electron affinities of transition metals' compounds (mostly oxides and carbonyls, with only two halides), ωB97M-V is off by a mean of 0.20 eV (9.8%), which passes the limit of 12% that was set beforehand, as do its trends. It had no case like this one, so this counts as unchecked.", "On 14 measured vertical detachment energies (two thirds of them of metal halides' closed-shell anions), ωB97M-V is off by a mean of 0.13 eV (2.7%), but that is too few to judge. It gave no value for 1 more. Its mean signed error is -2.0%, and its largest is 0.22 eV. Its differences between related molecules are 17% off, and 5 of the 5 that are clearly not zero have the right sign. The other methods' mean errors are PBE0-D3(BJ) 11.1% on 14, r²SCAN-D4 15.0% on 14, B2GP-PLYP-D3(BJ) 5.4% on 14, CCSD(T) 1.2% on 14.", "On 16 measured thresholds of dissociative ionisation (of halomethanes, three hydrides and three carbonyls), ωB97M-V is off by a mean of 0.25 eV (2.1%), which passes the limit of 3% that was set beforehand, as do its trends. It had no case like this one, so this counts as unchecked.", "Vertical affinities and the other thresholds have no check of their own."], "check_of_the_search": "120 of these molecules, of up to 25 atoms, were drawn at random and calculated again from other starts, with twice the search. Of 63 main-group ones, 59 kept their ionisation energies and adiabatic affinity within 0.05 eV (about 0.5% of an ionisation energy), and in 1 a value changed by over 0.2 eV or only one search found the ion. Of 57 with a transition metal, 54 kept their ionisation energies and adiabatic affinity within 0.05 eV (about 0.5% of an ionisation energy), and in none a value changed by over 0.2 eV or only one search found the ion.", "check_in_a_second_code": "Psi4 1.11 repeated ωB97M-V's single points for 56 small molecules drawn at random, from its own first guess and with no search for the electronic state. Of 99 adiabatic ionisation energies and affinities, 88 agree within 0.02 eV (about 0.2% of an ionisation energy, or 1% of an affinity), and 9 differ by over 0.1 eV. In 8 of those Psi4's total energies are the higher, as they would be if it stopped in a higher state. The median difference is 0.3 meV. ", "doubts": ["Some of these results are doubtful; see the notes after them."], "ionisation": {"vertical_ionisation_energy": {"eV": {"ωB97M-V": 9.48, "PBE0-D3(BJ)": 9.17, "r²SCAN-D4": 8.9, "B2GP-PLYP-D3(BJ)": 9.0, "CCSD(T)": 9.28}, "agreement": "They agree on its sign, and span 0.58 eV (6% of ωB97M-V's).", "of_which_eV": {"spin–orbit": -0.15}}, "adiabatic_ionisation_energy": {"eV": {"ωB97M-V": 9.17, "PBE0-D3(BJ)": 8.9, "r²SCAN-D4": 8.67, "B2GP-PLYP-D3(BJ)": 8.78, "CCSD(T)": 9.0}, "agreement": "They agree on its sign, and span 0.50 eV (5% of ωB97M-V's).", "of_which_eV": {"zero-point": 0.01, "spin–orbit": -0.03}}, "the_ion's_relaxation_from_the_neutral's_structure_in_ωB97M-V_eV": -0.44, "the_orbital_that_is_emptied_in_ωB97M-V": {"percent_on": {"Ir 5d": 47, "Cl 3p": 32, "Br 4p": 20}, "rms_radius_Å": 2.0, "note": "One of the two states is a broken-symmetry singlet, which can make this orbital too local.", "without_that_electron_it_is_a": "singlet"}}, "attachment": {"vertical_electron_affinity": {"eV": {"ωB97M-V": 3.67, "PBE0-D3(BJ)": 3.43, "r²SCAN-D4": 3.22, "B2GP-PLYP-D3(BJ)": 3.38, "CCSD(T)": 3.57}, "agreement": "They agree on its sign, and span 0.45 eV (12% of ωB97M-V's).", "of_which_eV": {"spin–orbit": 0.0}}, "adiabatic_electron_affinity": {"eV": {"ωB97M-V": 4.68, "PBE0-D3(BJ)": 4.4, "r²SCAN-D4": 4.28, "B2GP-PLYP-D3(BJ)": 4.3, "CCSD(T)": 4.56}, "agreement": "They agree on its sign, and span 0.40 eV (9% of ωB97M-V's).", "of_which_eV": {"zero-point": 0.0, "spin–orbit": 0.08}}, "anion's_vertical_detachment_energy": {"eV": {"ωB97M-V": 4.89, "PBE0-D3(BJ)": 4.45, "r²SCAN-D4": 4.14, "B2GP-PLYP-D3(BJ)": 4.48, "CCSD(T)": 4.65}, "agreement": "They agree on its sign, and span 0.75 eV (15% of ωB97M-V's).", "of_which_eV": {"spin–orbit": 0.13}}, "the_ion's_relaxation_from_the_neutral's_structure_in_ωB97M-V_eV": -0.93, "the_extra_electron's_orbital_in_the_relaxed_anion_in_ωB97M-V": {"percent_on": {"Ir 5d": 64, "Br 4p": 18, "Cl 3p": 17}, "rms_radius_Å": 1.8, "without_that_electron_it_is_a": "quartet"}}, "breaking": {"a_threshold_is": "The least energy that an electron has to bring, for two parts at rest in their lowest forms. An ion can appear later than that, since no barrier or rate of breaking is calculated, and attachment happens only at the molecule's resonances, which aren't calculated either. A negative threshold means that the step gives out energy. To break a bond into neutrals or an ion pair, an electron usually has to excite the molecule first, which can take several eV more than the energy given. Only the breaks that are listed were calculated, and another, such as one within a ligand or the loss of H2 or HX, may need less.", "breaks": [{"parts": [{"species": "IrClBr2", "name": "dibromochloroiridium", "spins": {"IrClBr2": "triplet", "IrClBr2⁺": "quartet", "IrClBr2⁻": "doublet"}, "in_ωB97M-V_eV": {"adiabatic ionisation energy": 9.43, "adiabatic electron affinity": 3.55}}, {"species": "Cl", "name": "chlorine atom", "spins": {"Cl": "doublet", "Cl⁺": "triplet", "Cl⁻": "singlet"}, "in_ωB97M-V_eV": {"adiabatic ionisation energy": 12.99, "adiabatic electron affinity": 3.59}}], "thresholds": [{"bond dissociation energy at 0 K": "IrCl2Br2 → IrClBr2 + Cl", "eV": {"ωB97M-V": 2.18, "PBE0-D3(BJ)": 2.29, "r²SCAN-D4": 2.43, "B2GP-PLYP-D3(BJ)": 2.35, "CCSD(T)": 2.17}, "agreement": "They agree on its sign, and span 0.26 eV (12% of ωB97M-V's).", "of_which_eV": {"zero-point": -0.03, "spin–orbit": -0.12}}, {"dissociative ionisation": "e⁻ + IrCl2Br2 → IrClBr2⁺ + Cl + 2 e⁻", "eV": {"ωB97M-V": 11.61, "PBE0-D3(BJ)": 11.46, "r²SCAN-D4": 11.39, "B2GP-PLYP-D3(BJ)": 11.43, "CCSD(T)": 11.47}, "agreement": "They agree on its sign, and span 0.22 eV (2% of ωB97M-V's).", "of_which_eV": {"zero-point": -0.03, "spin–orbit": -0.01}, "dissociation_energy_of_IrCl2Br2⁺_into_these_in_ωB97M-V_eV": 2.44}, {"dissociative ionisation": "e⁻ + IrCl2Br2 → IrClBr2 + Cl⁺ + 2 e⁻", "eV": {"ωB97M-V": 15.17, "PBE0-D3(BJ)": 15.27, "r²SCAN-D4": 15.46, "B2GP-PLYP-D3(BJ)": 15.24, "CCSD(T)": 15.07}, "agreement": "They agree on its sign, and span 0.39 eV (3% of ωB97M-V's).", "of_which_eV": {"zero-point": -0.03, "spin–orbit": -0.09}, "dissociation_energy_of_IrCl2Br2⁺_into_these_in_ωB97M-V_eV": 6.0}, {"dissociative attachment": "e⁻ + IrCl2Br2 → IrClBr2⁻ + Cl", "eV": {"ωB97M-V": -1.37, "PBE0-D3(BJ)": -0.96, "r²SCAN-D4": -0.65, "B2GP-PLYP-D3(BJ)": -0.97, "CCSD(T)": -1.27}, "agreement": "They agree on its sign, and span 0.72 eV (53% of ωB97M-V's).", "of_which_eV": {"zero-point": -0.04, "spin–orbit": -0.12}, "dissociation_energy_of_IrCl2Br2⁻_into_these_in_ωB97M-V_eV": 3.31}, {"dissociative attachment": "e⁻ + IrCl2Br2 → IrClBr2 + Cl⁻", "eV": {"ωB97M-V": -1.4, "PBE0-D3(BJ)": -1.23, "r²SCAN-D4": -1.14, "B2GP-PLYP-D3(BJ)": -1.16, "CCSD(T)": -1.35}, "agreement": "They agree on its sign, and span 0.26 eV (19% of ωB97M-V's).", "of_which_eV": {"zero-point": -0.03, "spin–orbit": -0.08}, "dissociation_energy_of_IrCl2Br2⁻_into_these_in_ωB97M-V_eV": 3.28}, {"ion pair": "e⁻ + IrCl2Br2 → IrClBr2⁺ + Cl⁻ + e⁻", "eV": {"ωB97M-V": 8.02, "PBE0-D3(BJ)": 7.94, "r²SCAN-D4": 7.82, "B2GP-PLYP-D3(BJ)": 7.92, "CCSD(T)": 7.95}, "agreement": "They agree on its sign, and span 0.20 eV (2% of ωB97M-V's).", "of_which_eV": {"zero-point": -0.03, "spin–orbit": 0.03}}]}, {"parts": [{"species": "IrCl2Br", "name": "bromodichloroiridium", "spins": {"IrCl2Br": "triplet", "IrCl2Br⁺": "quartet", "IrCl2Br⁻": "doublet"}, "in_ωB97M-V_eV": {"adiabatic ionisation energy": 9.59, "adiabatic electron affinity": 3.54}}, {"species": "Br", "name": "bromine atom", "spins": {"Br": "doublet", "Br⁺": "triplet", "Br⁻": "singlet"}, "in_ωB97M-V_eV": {"adiabatic ionisation energy": 11.71, "adiabatic electron affinity": 3.23}}], "thresholds": [{"bond dissociation energy at 0 K": "IrCl2Br2 → IrCl2Br + Br", "eV": {"ωB97M-V": 1.59, "PBE0-D3(BJ)": 1.81, "r²SCAN-D4": 1.95, "B2GP-PLYP-D3(BJ)": 1.9, "CCSD(T)": 1.68}, "agreement": "They agree on its sign, and span 0.36 eV (23% of ωB97M-V's).", "of_which_eV": {"zero-point": -0.02, "spin–orbit": -0.21}}, {"dissociative ionisation": "e⁻ + IrCl2Br2 → IrCl2Br⁺ + Br + 2 e⁻", "eV": {"ωB97M-V": 11.18, "PBE0-D3(BJ)": 11.15, "r²SCAN-D4": 11.09, "B2GP-PLYP-D3(BJ)": 11.18, "CCSD(T)": 11.16}, "agreement": "They agree on its sign, and span 0.09 eV (1% of ωB97M-V's).", "of_which_eV": {"zero-point": -0.01, "spin–orbit": -0.11}, "dissociation_energy_of_IrCl2Br2⁺_into_these_in_ωB97M-V_eV": 2.01}, {"dissociative ionisation": "e⁻ + IrCl2Br2 → IrCl2Br + Br⁺ + 2 e⁻", "eV": {"ωB97M-V": 13.29, "PBE0-D3(BJ)": 13.56, "r²SCAN-D4": 13.77, "B2GP-PLYP-D3(BJ)": 13.57, "CCSD(T)": 13.35}, "agreement": "They agree on its sign, and span 0.48 eV (4% of ωB97M-V's).", "of_which_eV": {"zero-point": -0.02, "spin–orbit": -0.26}, "dissociation_energy_of_IrCl2Br2⁺_into_these_in_ωB97M-V_eV": 4.13}, {"dissociative attachment": "e⁻ + IrCl2Br2 → IrCl2Br⁻ + Br", "eV": {"ωB97M-V": -1.95, "PBE0-D3(BJ)": -1.44, "r²SCAN-D4": -1.13, "B2GP-PLYP-D3(BJ)": -1.43, "CCSD(T)": -1.76}, "agreement": "They agree on its sign, and span 0.82 eV (42% of ωB97M-V's).", "of_which_eV": {"zero-point": -0.03, "spin–orbit": -0.22}, "dissociation_energy_of_IrCl2Br2⁻_into_these_in_ωB97M-V_eV": 2.73}, {"dissociative attachment": "e⁻ + IrCl2Br2 → IrCl2Br + Br⁻", "eV": {"ωB97M-V": -1.65, "PBE0-D3(BJ)": -1.45, "r²SCAN-D4": -1.37, "B2GP-PLYP-D3(BJ)": -1.33, "CCSD(T)": -1.58}, "agreement": "They agree on its sign, and span 0.32 eV (19% of ωB97M-V's).", "of_which_eV": {"zero-point": -0.02, "spin–orbit": -0.05}, "dissociation_energy_of_IrCl2Br2⁻_into_these_in_ωB97M-V_eV": 3.03}, {"ion pair": "e⁻ + IrCl2Br2 → IrCl2Br⁺ + Br⁻ + e⁻", "eV": {"ωB97M-V": 7.95, "PBE0-D3(BJ)": 7.89, "r²SCAN-D4": 7.76, "B2GP-PLYP-D3(BJ)": 7.95, "CCSD(T)": 7.9}, "agreement": "They agree on its sign, and span 0.19 eV (2% of ωB97M-V's).", "of_which_eV": {"zero-point": -0.01, "spin–orbit": 0.05}}]}], "notes": ["In ωB97M-V the lowest dissociative ionisation here is e⁻ + IrCl2Br2 → IrCl2Br⁺ + Br + 2 e⁻, at 11.18 eV. It's the lowest in the other methods too.", "In ωB97M-V the lowest dissociative attachment here is e⁻ + IrCl2Br2 → IrCl2Br⁻ + Br, at -1.95 eV. Another is lower in r²SCAN-D4."]}, "structures": [{"species": "IrCl2Br2", "spin": "doublet", "⟨S²⟩_in_ωB97M-V": 0.76, "spins_relaxed": ["doublet", "quartet", "sextet"], "electronic_energies_of_other_low_spins_over_this_one_eV": {"quartet": {"ωB97M-V": 0.05, "PBE0-D3(BJ)": -0.1, "r²SCAN-D4": -0.22, "B2GP-PLYP-D3(BJ)": 0.05}}, "starts_relaxed": {"by the learned potential": 42, "by DFT": 18}, "in_ωB97X-D3(BJ)": {"parts": [{"part": "Ir", "count": 1, "Hirshfeld_charge_e": 0.32, "Hirshfeld_spin": 0.62}, {"part": "Cl", "count": 2, "distances_Å": {"Ir–Cl": 2.222}, "Hirshfeld_charge_e": -0.14, "Hirshfeld_spin": 0.14}, {"part": "Br", "count": 2, "distances_Å": {"Ir–Br": 2.317}, "Hirshfeld_charge_e": -0.03, "Hirshfeld_spin": 0.05}], "angles_degrees": {"Br–Ir–Br": [102], "Br–Ir–Cl": [100], "Cl–Ir–Cl": [147]}, "zero_point_energy_eV": 0.109, "harmonic_wavenumbers_cm⁻¹": "50 57 72 81 106 295 295 401 403", "atoms_Å": "Ir 0.000 0.000 0.000; Cl 0.307 -2.069 -0.749; Cl 0.751 2.091 0.030; Br -0.204 -0.406 2.272; Br -2.198 0.355 -0.642"}}, {"species": "IrCl2Br2⁺", "spin": "singlet", "spins_relaxed": ["singlet", "triplet", "quintet"], "electronic_energies_of_other_low_spins_over_this_one_eV": {"triplet": {"ωB97M-V": 0.4, "PBE0-D3(BJ)": 0.36, "r²SCAN-D4": 0.38, "B2GP-PLYP-D3(BJ)": 0.42}}, "starts_relaxed": {"by the learned potential": 48, "by DFT": 20}, "in_ωB97X-D3(BJ)": {"parts": [{"part": "Ir", "count": 1, "Hirshfeld_charge_e": 0.44}, {"part": "Cl", "count": 2, "distances_Å": {"Ir–Cl": 2.144}, "Hirshfeld_charge_e": 0.1}, {"part": "Br", "count": 2, "distances_Å": {"Ir–Br": 2.282}, "Hirshfeld_charge_e": 0.18}], "angles_degrees": {"Br–Ir–Br": [103], "Br–Ir–Cl": [109], "Cl–Ir–Cl": [115]}, "zero_point_energy_eV": 0.118, "harmonic_wavenumbers_cm⁻¹": "55 58 65 82 96 308 310 458 464", "atoms_Å": "Ir 0.000 0.000 0.000; Cl -0.194 -1.605 1.407; Cl -0.417 1.954 0.778; Br 2.103 -0.030 -0.885; Br -1.339 -0.402 -1.803"}}, {"species": "IrCl2Br2⁻", "spin": "triplet", "⟨S²⟩_in_ωB97M-V": 2.01, "spins_relaxed": ["singlet", "triplet", "quintet"], "electronic_energies_of_other_low_spins_over_this_one_eV": {"singlet": {"ωB97M-V": 0.29, "PBE0-D3(BJ)": 0.26, "r²SCAN-D4": 0.22, "B2GP-PLYP-D3(BJ)": 0.28, "note": "This is a mixture of spins (⟨S²⟩ is 1.01 in ωB97M-V), so the pure singlet's gap may differ much. It's probably about twice as large."}}, "starts_relaxed": {"by the learned potential": 66, "by DFT": 21}, "in_ωB97X-D3(BJ)": {"parts": [{"part": "Ir", "count": 1, "Hirshfeld_charge_e": 0.15, "Hirshfeld_spin": 1.51}, {"part": "Cl", "count": 2, "distances_Å": {"Ir–Cl": 2.273}, "Hirshfeld_charge_e": -0.29, "Hirshfeld_spin": 0.12}, {"part": "Br", "count": 2, "distances_Å": {"Ir–Br": 2.405}, "Hirshfeld_charge_e": -0.28, "Hirshfeld_spin": 0.13}], "angles_degrees": {"Br–Ir–Br": [180], "Br–Ir–Cl": [90], "Cl–Ir–Cl": [180]}, "zero_point_energy_eV": 0.109, "harmonic_wavenumbers_cm⁻¹": "12 92 120 144 168 225 270 361 363", "atoms_Å": "Ir 0.000 0.000 0.000; Cl -0.224 -2.221 -0.428; Cl 0.216 2.221 0.433; Br 1.239 -0.511 1.997; Br -1.239 0.510 -1.998"}}], "notes_on_the_results": {"doubts": ["The methods disagree on the spin of IrCl2Br2: the quartet is lower in PBE0-D3(BJ) and r²SCAN-D4, by up to 0.22 eV. The relaxed IrCl2Br2 is taken as the doublet in every method.", "The methods disagree on the spin of IrClBr2⁺: the doublet is lower in B2GP-PLYP-D3(BJ), by up to 0.04 eV. The relaxed IrClBr2⁺ is taken as the quartet in every method.", "The quartet of IrClBr2⁻ lies too close to its doublet to be sure of its spin.", "The methods disagree on the spin of IrCl2Br⁺: the doublet is lower in B2GP-PLYP-D3(BJ), by up to 0.04 eV. The relaxed IrCl2Br⁺ is taken as the quartet in every method.", "The quartet of IrCl2Br⁻ lies too close to its doublet to be sure of its spin.", "In ωB97M-V, IrCl2Br2⁺ at the neutral's structure is a mixture of spins (⟨S²⟩ is 0.60, against 0.00 for a pure singlet), and no energy is corrected for that.", "In ωB97M-V, IrCl2Br2⁻ at the neutral's structure is a mixture of spins (⟨S²⟩ is 0.24, against 0.00 for a pure singlet), and no energy is corrected for that.", "In r²SCAN-D4 the adiabatic affinity is above the vertical detachment energy, by up to 0.18 eV in electronic energy, which a method's own lowest structures and states couldn't give. These are single points on ωB97X-D3(BJ)'s, so at least one of the two values is poor there."]}, "run_times": ["search over shapes, conformers and spins, with the learned potential OrbMol-v2, 3 runs (4 to 5 atoms): 17 to 29 s each on 4 vCPUs (AMD EPYC).", "ωB97X-D3(BJ) relaxations of a neutral species, with its vibrations, and its single points in four functionals and with spin–orbit coupling, and its ions at that structure, its Hartree–Fock orbitals and its dipole in small fields, in PySCF, 3 runs (4 to 5 atoms): 1,280 to 3,300 s each on 8 vCPUs (AMD EPYC).", "CCSD(T) in a quadruple-zeta basis, in PySCF, 18 runs (4 to 5 atoms): 490 to 6,795 s each on 16 vCPUs (AMD EPYC, Intel Xeon).", "search over the ions' shapes, conformers and spins, with the learned potential OrbMol-v2, 3 runs (4 to 5 atoms): 29 to 42 s each on 4 vCPUs (AMD EPYC).", "ωB97X-D3(BJ) relaxations of a cation, with its vibrations, and its single points in four functionals and with spin–orbit coupling, in PySCF, 3 runs (4 to 5 atoms): 1,220 to 1,843 s each on 8 vCPUs (AMD EPYC).", "ωB97X-D3(BJ) relaxations of an anion, with its vibrations, and its single points in four functionals and with spin–orbit coupling, in PySCF, 3 runs (4 to 5 atoms): 1,691 to 2,496 s each on 8 vCPUs (AMD EPYC).", "ωB97X-D3(BJ) relaxations of a neutral species, with its vibrations, and its single points in four functionals and with spin–orbit coupling, and its ions at that structure, its Hartree–Fock orbitals and its dipole in small fields, in PySCF, 2 runs (1 atoms): 18 to 20 s each on 4 vCPUs (AMD EPYC).", "CCSD(T) in a quadruple-zeta basis, in PySCF, 6 runs (1 atoms): 6 to 16 s each on 4 vCPUs (AMD EPYC).", "ωB97X-D3(BJ) relaxations of a cation, with its vibrations, and its single points in four functionals and with spin–orbit coupling, in PySCF, 2 runs (1 atoms): 14 to 17 s each on 4 vCPUs (AMD EPYC).", "ωB97X-D3(BJ) relaxations of an anion, with its vibrations, and its single points in four functionals and with spin–orbit coupling, in PySCF, 2 runs (1 atoms): 13 to 22 s each on 4 vCPUs (AMD EPYC).", "a repeat of two charges' ωB97M-V single points, for the orbital between them, in PySCF, 2 runs (5 atoms): 92 to 148 s each on 8 vCPUs (Intel Xeon)."]}